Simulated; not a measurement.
{"formula": "IrCu7Zn3", "space_group": "Cm", "property": "relaxed structure and formation energy", "method": {"name": "r²SCAN", "program": "dft", "known_error": "On alloys and other crystals with few anions or none in our tests, it missed measured formation enthalpies by 0.05 eV per atom and volumes by 1.5% on average. Its competing phases and elements may have used any of our builds. Put on one zero, their energies agreed within 0.13 meV per atom in nine of ten, but about one magnetic run in fifty ended in another state."}, "notes": ["A learned potential took the relaxation's first steps, and DFT finished it. No distortion of lower symmetry was looked for, except any that an order of spins or orbitals brings, so the crystal may be unstable against one.", "The values with spin–orbit coupling rest on a further run, with no atom moved. All the others leave it out.", "The hull is built from a list of measured and predicted phases of these elements, in the same method. Most of those were relaxed by a learned potential and then loosely by DFT, which in a few left the potential's cell as it was.", "In our tests the cohesive energies of 22 transition metals missed by 0.4 eV per atom on average, and a compound carries its elements' errors in proportion.", "The states at the Fermi level are averaged over about 0.1 eV.", "A label such as Cu1 counts that element's sites, in the structure's order.", "The formation energy is relative to fcc Ir, fcc Cu and hcp Zn.", "Our list of phases has no other structure of this formula, so none was compared."], "structure": {"cell": {"a": 5.105, "b": 7.316, "c": 7.623, "beta": 99.28}, "sites": [["Ir", "2a", 0, 0, 0], ["Cu", "2a", 0.0451, 0, 0.3421], ["Cu", "2a", 0.4034, 0, 0.6552], ["Cu", "2a", 0.9285, 0, 0.6599], ["Cu", "4b", 0.205, 0.2525, 0.8226], ["Cu", "4b", 0.2898, 0.2449, 0.1773], ["Zn", "2a", 0.5015, 0, 0.005], ["Zn", "4b", 0.1325, 0.2984, 0.4711]], "relaxed_in": "r²SCAN", "before_relaxation": {"source": "a calculated one from the Alexandria database", "space_group": "Cm", "cell": {"a": 5.177, "b": 7.428, "c": 7.708, "beta": 99.61}, "sites": [["Ir", "2a", 0, 0, 0], ["Cu", "2a", 0.0632, 0, 0.3426], ["Cu", "2a", 0.3992, 0, 0.6582], ["Cu", "2a", 0.925, 0, 0.6594], ["Cu", "4b", 0.2036, 0.2528, 0.8237], ["Cu", "4b", 0.2899, 0.2479, 0.1774], ["Zn", "2a", 0.5009, 0, 0.0079], ["Zn", "4b", 0.1206, 0.3009, 0.4704]]}}, "values": {"formation_energy_eV_per_atom": -0.004, "energy_above_hull_meV_per_atom": 108, "cohesive_energy_eV_per_atom": 3.53, "band_gap_eV": 0.0, "states_at_fermi_level_per_eV_per_atom": 0.33, "unenhanced_sommerfeld_coefficient_mJ_per_K2_per_mol_of_atoms": 0.78, "density_g_per_cm3": 9.85, "volume_Å3_per_atom": 12.77, "magnetic_order": "none", "formation_energy_with_spin_orbit_eV_per_atom": -0.005, "band_gap_with_spin_orbit_eV": 0.0, "states_at_fermi_level_with_spin_orbit_per_eV_per_atom": 0.33, "dimensions_of_bonding": 3, "is_polar": true, "nearest_neighbours_Å": {"Cu–Zn": 2.41, "Cu–Cu": 2.43, "Ir–Zn": 2.55}, "neighbours": {"Ir": "2 Zn at 2.55 Å and 10 Cu at 2.56 to 2.63 Å [cuboctahedron]", "Cu1": "4 Zn (2 at 2.41 and 2 at 2.87 Å), 6 Cu at 2.50 to 2.76 Å and 1 Ir at 2.58 Å", "Cu2": "7 Cu at 2.43 to 2.76 Å and 5 Zn (2 at 2.46, 1 at 2.63 and 2 at 2.83 Å)", "Cu3": "4 Zn (2 at 2.41 and 2 at 2.90 Å), 7 Cu at 2.43 to 2.67 Å and 1 Ir at 2.56 Å [distorted cuboctahedron]", "Cu4": "7 Cu at 2.53 to 2.67 Å, 2 Ir at 2.59 and 2.61 Å and 3 Zn (1 at 2.60, 1 at 2.64 and 1 at 2.67 Å) [cuboctahedron]", "Cu5": "5 Cu at 2.50 to 2.67 Å, 4 Zn at 2.53 to 2.63 Å and 2 Ir at 2.57 and 2.63 Å", "Zn1": "2 Ir at 2.55 Å and 9 Cu at 2.56 to 2.64 Å", "Zn2": "9 Cu at 2.41 to 2.90 Å and 3 Zn (2 at 2.65 and 1 at 2.95 Å)"}, "lowest_mixture_of_other_formulas": [{"formula": "Cu3Zn", "space_group": "Pm-3m", "share_of_atoms": 0.364, "formation_energy_eV_per_atom": -0.076, "structure_is_by_analogy": true}, {"formula": "IrCuZn2", "space_group": "P4/mmm", "share_of_atoms": 0.364, "formation_energy_eV_per_atom": -0.231, "structure_is_from": "Alexandria"}, {"formula": "Cu", "share_of_atoms": 0.273}], "energy_above_that_mixture_meV_per_atom": 108}, "notes_on_the_results": {"notes": ["No lower state came from starting with parallel or opposed spins."]}, "run_times": {"relaxation_and_ground_state": ["The learned potential PET-MAD, first guess at the structure, which DFT may not use (11 atoms): 13 s on 4 vCPUs (AMD EPYC).", "r²SCAN single point, 5 runs (11 atoms): from 33 s (63 k-points, spin-polarised) to 49 s (320 k-points, light settings) on 4 vCPUs (Intel Xeon), summing to 3.6 min.", "r²SCAN single point, 9 runs: from 22 s (11 atoms, 252 k-points, spin-polarised, light settings) to 2.0 min (22 atoms, 160 k-points, spin-polarised, light settings) on 16 vCPUs (Intel Xeon), summing to 8.9 min.", "r²SCAN relaxation, 2 runs (11 atoms): 37 s (288 k-points, 6 steps) and 57 s (640 k-points, 5 steps) on 16 vCPUs (Intel Xeon).", "r²SCAN single point with band energies (11 atoms, 336 k-points, bands at 490 k-points): 61 s on 16 vCPUs (Intel Xeon).", "r²SCAN single point with density of states (11 atoms, 147 k-points, 1,176-point k-mesh for the density of states): 30 s on 16 vCPUs (Intel Xeon).", "r²SCAN+SOC single point with density of states (11 atoms, 147 k-points, 1,176-point k-mesh for the density of states): 1.7 min on 16 vCPUs (Intel Xeon).", "Together these used 3.9 vCPU-hours."]}}